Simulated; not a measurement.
{"formula": "SrLa2ZrO6", "space_group": "R3", "property": "lattice thermal conductivity", "of": {"temperature_K": 300}, "method": {"name": "the phonons' Boltzmann equation with three-phonon, four-phonon and isotope scattering, and wave-like tunnelling between branches, on forces from r²SCAN", "program": "The DFT code, phono3py 4.13 and FourPhonon 1.3, with our own scripts for the force constants", "known_error": "In our test of r²SCAN near 300 K on 44 crystals that are bonded in three dimensions, it lay typically 13% above single crystals' measured values and 50% above polycrystals', and one in ten was off by a factor of 2."}, "notes": ["The crystal is taken as perfectly ordered, and any mixing of its elements on one kind of site, as in a solid solution, would usually lower the conductivity, and greatly if their masses differ widely.", "The conductivity is a mean over directions, for the perfect lattice as it is at 0 K, whether or not that survives to this temperature.", "The force constants were fitted to the forces in 142 randomly displaced supercells, with Born charges found by perturbation theory with r²SCAN.", "The strongest bonds set the cubic forces' share, which says little of a loosely held atom.", "The carriers' medians are weighted by the heat that each mode carries, and that of the free path needn't be the product of the other two. These medians follow whichever modes still carry the heat, so more scattering can raise them.", "Branches are counted from the lowest at each wavevector.", "The phonons' mesh has 729 wavevectors, and a listed mode's share of the heat is that of all its equivalent wavevectors together. The modes nearest Γ also stand for the longer waves that the mesh misses, so their shares, and those of the lowest frequencies, depend on the mesh.", "Tunnelling between branches is in the conductivity, and is left out of the shares of the heat and of the medians.", "An element's sites are numbered in the order in which the structure lists them.", "Wavevectors q are in the reciprocal axes of the conventional cell.", "The remaining notes are on the crystal's structure and ground state.", "The gap in r²SCAN is typically 20 to 30% too narrow, by our tests."], "values": {"conductivity_W_per_m_K": 4.6, "conductivity_by_axis_W_per_m_K": {"a": 5.1, "b": 5.1, "c": 3.6}, "isotopically_pure_conductivity_W_per_m_K": 4.6, "conductivity_in_100_nm_grains_W_per_m_K": 2.7, "conductivity_by_axis_within_one_100_nm_grain_W_per_m_K": {"a": 3.0, "b": 3.0, "c": 2.2}, "frequency_below_which_heat_is_carried_in_100_nm_grains_cm-1": {"50%": 57, "90%": 156}, "percent_of_heat_by_the_lowest_three_branches_in_100_nm_grains": 77, "lattice_thermal_diffusivity_mm2_per_s": 2.1, "isochoric_heat_capacity_MJ_per_m3_K": 2.17, "heat_carriers": {"median_free_path_nm": 72, "median_speed_km_per_s": 2.9, "median_lifetime_ps": 21, "percent_of_heat_capacity_that_carries_half_the_heat": 0.42}, "frequency_below_which_heat_is_carried_cm-1": {"50%": 46, "90%": 111}, "percent_of_heat_by_frequency_cm-1": {"0 to 20": 3, "20 to 40": 28, "40 to 60": 40, "60 to 80": 11, "80 to 100": 6, "100 to 120": 3, "120 to 140": 1, "140 to 160": 3, "over 160": 5}, "percent_of_heat_by_branch": {"1": 20, "2": 34, "3": 32, "4": 2, "5": 2, "6": 2, "7 to 30": 8}, "modes_that_carry_the_most_heat": [{"branch": 3, "at": "q = (1/9, 0, 0)", "equivalent_wavevectors": 6, "frequency_cm-1": 44, "speed_km_per_s": 6.0, "lifetime_ps": 35, "percent_of_heat": 10.6}, {"branch": 2, "at": "q = (1/9, 0, 0)", "equivalent_wavevectors": 6, "frequency_cm-1": 23, "speed_km_per_s": 3.2, "lifetime_ps": 82, "percent_of_heat": 7.0}, {"branch": 3, "at": "q = (1/9, 0, 1/3)", "equivalent_wavevectors": 6, "frequency_cm-1": 55, "speed_km_per_s": 5.3, "lifetime_ps": 23, "percent_of_heat": 5.1}, {"branch": 3, "at": "q = (0, 1/9, 1/3)", "equivalent_wavevectors": 6, "frequency_cm-1": 54, "speed_km_per_s": 5.1, "lifetime_ps": 18, "percent_of_heat": 3.8}, {"branch": 2, "at": "q = (0, 1/9, 1/3)", "equivalent_wavevectors": 6, "frequency_cm-1": 30, "speed_km_per_s": 3.2, "lifetime_ps": 47, "percent_of_heat": 3.8}, {"branch": 1, "at": "q = (1/9, 0, 0)", "equivalent_wavevectors": 6, "frequency_cm-1": 18, "speed_km_per_s": 2.5, "lifetime_ps": 58, "percent_of_heat": 3.2}, {"branch": 3, "at": "q = (0, 0, 1/3)", "equivalent_wavevectors": 2, "frequency_cm-1": 33, "speed_km_per_s": 4.2, "lifetime_ps": 46, "percent_of_heat": 2.7}, {"branch": 1, "at": "q = (0, 1/9, 1/3)", "equivalent_wavevectors": 6, "frequency_cm-1": 28, "speed_km_per_s": 2.6, "lifetime_ps": 50, "percent_of_heat": 2.7}], "heat_capacity_weighted_anharmonic_linewidth_percent_of_frequency": 2.9, "cubic_forces_at_classical_thermal_displacements_percent_of_harmonic": 15, "four_phonon_percent_of_heat_carrying_phonons_scattering": 4, "tunnelling_percent_of_conductivity": 7}, "structure": {"cell": {"a": 6.034, "c": 15.243}, "sites": [["Sr", "3a", 0, 0, 0], ["La", "3a", 0, 0, 0.2278], ["La", "3a", 0, 0, 0.7289], ["Zr", "3a", 0, 0, 0.5096], ["O", "9b", 0.0511, 0.3382, 0.1136], ["O", "9b", 0.0652, 0.6646, 0.271]], "relaxed_in": "r²SCAN", "starting_structure": "a calculated one from the Alexandria database"}, "ground_state": {"method": "r²SCAN", "program": "dft", "energy_above_hull_meV_per_atom": 67, "magnetic_order": "none"}, "notes_on_the_results": {"notes": ["The conductivity would be 4% higher without four-phonon scattering, and unchanged in the relaxation-time approximation.", "Our own correction for the longest sound waves, which phono3py's mesh samples poorly, gives 18% of the conductivity.", "The grains' walls are taken to scatter every phonon. The conductivity in grains includes 0.31 W/(m K) of tunnelling, which was calculated again with the walls' scattering added to the modes' widths. The values by axis within one grain include tunnelling.", "Tunnelling isn't calculated again for the mean values without four-phonon scattering and with one isotope of each element, but is held at 0.31 W/(m K).", "By the fitted force constants, the lowest optical mode at Γ is 113 cm⁻¹, moving the atoms mostly along c, with 76% of its kinetic energy on La (51% on La1 and 25% on La2) and 14% on Zr; and the lowest mode of the waves that double the cell, at q = (1/2, 0, 1/2), is 51 cm⁻¹, with 46% of its kinetic energy on La (31% on La2 and 15% on La1), 27% on O (16% on O2 and 10% on O1) and 18% on Sr. A mode can be low because its atoms are heavy, so these shares needn't show which atom is held most loosely.", "A separate calculation of its harmonic spectrum, by frozen waves, found no imaginary mode at its own wavevectors."]}, "run_times": {"this_property": ["Drawing of randomly displaced supercells: 1 s on 4 vCPUs (AMD EPYC).", "r²SCAN single point, 132 runs: from 8 s (30 atoms, 4 k-points) to 29 s (40 atoms, 2×2×2 k-mesh) on 4 vCPUs, summing to 34 min.", "r²SCAN single point, 14 runs (50 atoms): from 8 s (2×2×2 k-mesh) to 18 s (12 k-points) on 16 vCPUs (AMD EPYC), summing to 2.4 min.", "r²SCAN DFPT permittivity and Born charges with their ground state (10 atoms, 4×4×4 k-mesh, further k-points of its own for the field's response): 8 s on 16 vCPUs (AMD EPYC).", "phono3py and FourPhonon, phonon Boltzmann transport with three-phonon scattering and randomly sampled four-phonon processes, after a fit of force constants to given forces (10 atoms, 729 three-phonon q-points): 3.7 min on 16 vCPUs (Intel Xeon).", "Together these used 3.9 vCPU-hours."]}}